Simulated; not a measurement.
{"step": "CH4* → CH3* + H*", "covered_by": "CH3*, 8 in the cell, or 8.2 a nm²", "face": "CsCl-type RuSi(110)", "about": "Part of a network of reactions for the thermal atomic layer deposition of RuSi on itself. The slab was cut from the crystal at rev-vdW-DF2's lattice (a = 2.931 Å), and is 6.3 Å thick, with its lowest 50% of atoms held and Ru and Si outermost. In rev-vdW-DF2 it had the lowest surface energy of 8 endings of 5 low-index faces that aren't polar, each in its smallest cell, at chemical potentials midway between those of the film's equilibria with its two neighbouring solids. In rev-vdW-DF2's tests of this slab with Cl, CO and an adatom, a finer k-mesh than the energies' moved an energy of adsorption by up to 0.03 eV (1.5%), a wider cell (where the site was the same) by 0.02 eV (1.1%), and more held layers by 0.04 eV (2.2%), where the percentages are of those energies' mean size. The film is taken to be this form of the crystal, though it may grow in another, or be amorphous.", "method": "Plane-wave PAW DFT in our DFT code. rev-vdW-DF2 made the structures and vibrations, from starts that learned potentials proposed, and r²SCAN+rVV10, optB88-vdW and RPBE are single points on those structures. optB88-vdW is close kin to rev-vdW-DF2, so their agreement shows little. RPBE has no dispersion, so it binds large fragments too weakly, to the slab and to each other. A star marks what is adsorbed. Energies are electronic, with no zero-point energy unless they say so. PET-MAD ran with D3 dispersion. The slab is Ru32Si32, with its lowest 32 atoms held, in a cell of 0.97 nm² by 25 Å, with a dipole correction. Its k-mesh is 2×2 shifted for structures and 3×3 for energies, which are extrapolated from a Gaussian smearing of 0.2 eV. Each energy had a search for lower electronic states. rev-vdW-DF2's also tested for a magnet, and the other methods have spin only where it found one. In a bond or a structure the slab's atoms are marked (s) and the layer's (l), and z is from the slab's highest atom under the layer alone. Atoms count as bonded within 1.22 times the sum of their covalent radii plus 0.1 Å, and hollows of different stacking aren't told apart. Wavenumbers are with the slab held still, so by the reduced mass the stretch of a bond to one of its atoms is too low, by up to about half where that atom is much the lighter. The layer is held still too, so the stretch of a heavy atom's bond to one of its light atoms can be several times too low. The layer's copies are spectators, and whatever the equation names is added to them. Every structure has that same count, which stay whole on the slab but are arranged anew, and its energy is taken against the layer alone, as its own search arranged it, which needn't be the lowest way. What is added can squeeze the spectators into the rest of a small cell, which can cost more than on a wide face at this coverage. Only a metal atom that is added, bare or in a complex, may bond to spectators, and not if one of its ligands is their like. Any other bond to one counts as another species, and so as another step. Whether such a layer would form, or last at a process's temperature, isn't tested here. Each reactant and product is at its lowest found, in a cell of its own with the whole layer.", "the_layer_alone_in_rev-vdW-DF2": {"copies_by_their_bonds": {"C to 1 Ru": 4, "C to 1 Si": 4}, "it_rebuilds_the_face": "It moves atoms of the slab by up to about 0.8 Å."}, "search": "The learned potential PET-MAD began 18 scans and 40 guesses with the bonds half made, tried tops in 112 further arrangements of the spectators, and refined the lowest. DFT tried 3 of its lowest paths, and a lower one may exist. Moves between sites, of the spectators too, are taken to be faster than the step.", "known_errors": ["Against 15 barriers of small molecules on Ru, Rh, Ir and NiAl, derived from measurements (three are those of functionals that match molecular beams, one of them RPBE), the mean absolute error was 0.41 eV (46% of the mean size) in rev-vdW-DF2, 0.50 (55%) in r²SCAN+rVV10, 0.35 (39%) in optB88-vdW and 0.16 (18%) in RPBE. On average rev-vdW-DF2 put the 7 from the gas 0.56 eV (77%) too low, the 5 splittings on the surface 0.29 eV (31%) too low and the 3 recombinations 0.28 eV (22%) too high. In rev-vdW-DF2, 29 differences between them of over 0.2 eV (0.87 on average) were 58% off, and 86% had the right sign. So rev-vdW-DF2 missed our pass mark (0.2 eV and 25%, with differences under 50% off and 85% right in sign). RPBE met it. Trends between faces are barely tested. No measured case had a halogen, a precursor or a large ligand, or was on Mo or a silicide.", "That check is of clean faces. Among spectators only two values were checked, water's binding among O on Ru and CO's barrier to burning among O on Rh (with 0.44 of a layer, against the measured 0.5), and the mean absolute error was 0.18 eV (20% of the mean size) in rev-vdW-DF2, 0.33 (37%) in r²SCAN+rVV10, 0.18 (21%) in optB88-vdW and 0.27 (30%) in RPBE. These are too few for a pass.", "A lower arrangement may exist. A fragment that is no step's reactant has seldom had such a start.", "Of 161 random states and tops on covered faces, a search twice as long from another seed found one lower by over 0.1 eV for 29 (18%), by 1.12 eV at most, and only a higher one for 25. It found one for 1 of the 2 that had none.", "In 14 random cases with no spin in the narrower cells, VASP's r²SCAN+rVV10 gave the saddles' heights over their two ends within 0.008 eV of this program's on average (1.0% of their mean size), and 0.04 eV at worst."], "outcome": "The top is a saddle that was converged on DFT's forces, with a negative curvature along its mode. DFT relaxations from its two sides gave the structures before and after it. Those could stop at 0.05 eV/Å, so either may be a shelf and no true minimum.", "top_above_the_reactants_eV": {"covered": {"rev-vdW-DF2": 1.99, "r²SCAN+rVV10": 1.9, "optB88-vdW": 2.03, "RPBE": 2.69, "range": "0.79 eV, 37% of their mean size (0.13 eV without RPBE)"}, "clean": {"rev-vdW-DF2": 1.0, "r²SCAN+rVV10": 1.01, "optB88-vdW": 1.11, "RPBE": 1.31}}, "top_above_the_free_molecule_eV": {"covered": {"rev-vdW-DF2": 1.85, "r²SCAN+rVV10": 1.76, "optB88-vdW": 1.84, "RPBE": 2.74, "range": "0.98 eV, 48% of their mean size (0.09 eV without RPBE)", "signs": "agree"}, "clean": {"rev-vdW-DF2": 0.88, "r²SCAN+rVV10": 0.86, "optB88-vdW": 0.95, "RPBE": 1.39}}, "top_above_the_products_eV": {"covered": {"rev-vdW-DF2": 0.44, "r²SCAN+rVV10": 0.3, "optB88-vdW": 0.59, "RPBE": 0.47, "range": "0.29 eV, 64% of their mean size (0.29 eV without RPBE)"}, "clean": {"rev-vdW-DF2": 0.48, "r²SCAN+rVV10": 0.48, "optB88-vdW": 0.53, "RPBE": 0.45}}, "reaction_energy_eV": {"covered": {"rev-vdW-DF2": 1.55, "r²SCAN+rVV10": 1.6, "optB88-vdW": 1.45, "RPBE": 2.22, "range": "0.77 eV, 45% of their mean size (0.15 eV without RPBE)", "signs": "agree"}, "clean": {"rev-vdW-DF2": 0.52, "r²SCAN+rVV10": 0.54, "optB88-vdW": 0.59, "RPBE": 0.87}}, "rise_of_the_top_from_the_clean_face_eV": {"rev-vdW-DF2": 0.97, "r²SCAN+rVV10": 0.89, "optB88-vdW": 0.88, "RPBE": 1.35, "range": "0.47 eV, 46% of their mean size (0.09 eV without RPBE)", "signs": "agree"}, "rates": {"about": "By transition-state theory, at kT/h over the highest in free energy of the top and the two sides, with no tunnelling, diffusion or count of equivalent paths. Where two fragments meet, a constant is per site, and is to be multiplied by both coverages. The adsorbate's atoms vibrate harmonically on a rigid slab, with imaginary modes and those under 50 cm⁻¹ raised to that, which understates the entropy of what is loosely bound. They leave out the layer's own vibrations and the entropy of its arrangements.", "°C": [200, 300, 400], "forward": {"rev-vdW-DF2_zero_point_change_to_the_top_eV": -0.08, "rev-vdW-DF2_prefactor_over_the_top_at_300_°C_per_s": "9.0e+09", "log10_rate_constant_per_s": {"rev-vdW-DF2": [-10.4, -6.9, -4.4], "r²SCAN+rVV10": [-9.5, -6.1, -3.8], "optB88-vdW": [-10.8, -7.2, -4.7], "RPBE": [-17.8, -13.0, -9.6], "range": [8.3, 6.9, 5.8], "range_without_RPBE": [1.3, 1.1, 0.9]}}, "backward": {"rev-vdW-DF2_zero_point_change_to_the_top_eV": -0.03, "rev-vdW-DF2_prefactor_over_the_top_at_300_°C_per_s": "1.3e+13", "log10_rate_constant_per_s": {"rev-vdW-DF2": [8.7, 9.5, 10.1], "r²SCAN+rVV10": [10.1, 10.7, 11.1], "optB88-vdW": [7.1, 8.2, 9.0], "RPBE": [8.4, 9.3, 9.9], "range": [3.0, 2.5, 2.1], "range_without_RPBE": [3.0, 2.5, 2.1]}}, "from_the_gas": {"about": "Of an ideal gas that is trapped at every collision, and then either leaves or takes this step, on 15 sites a nm². It assumes a free way to where the path begins, which may be a ready hole in the layer, so the real chance may be orders of magnitude lower.", "collisions_per_site_and_s_at_10_Pa": [20000.0, 18000.0, 17000.0], "log10_chance_per_collision_if_the_way_in_is_free": {"rev-vdW-DF2": [-21.9, -18.5, -16.0], "r²SCAN+rVV10": [-20.9, -17.7, -15.3], "optB88-vdW": [-21.8, -18.4, -15.9], "RPBE": [-31.4, -26.3, -22.7], "range": [10.5, 8.6, 7.4], "range_without_RPBE": [1.0, 0.8, 0.7]}}}, "in_rev-vdW-DF2": {"apart": {"CH4*": "it lies clear of the slab", "CH3*": "C to 1 Ru", "H*": "H to 1 Ru"}, "along_the_path": {"before": {"eV_against_the_top_on_the_structures_mesh": -1.35, "parting_C1–H5_Å": 1.1, "bonded": "it lies clear of the slab"}, "top": {"eV_against_the_top_on_the_structures_mesh": 0.0, "parting_C1–H5_Å": 1.62, "bonded": "C to 1 Ru; H to 1 Ru"}, "after": {"eV_against_the_top_on_the_structures_mesh": -0.21, "parting_C1–H5_Å": 2.29, "bonded": "C to 1 Ru; H to 1 Ru"}}, "at_the_top": {"bonds_to_the_slab_Å": {"C1–Ru(s)": [2.29], "H5–Ru(s)": [1.63]}, "own_bonds_Å": {"C1–H2": 1.1, "C1–H3": 1.09, "C1–H4": 1.09}, "bader_charge_e": -0.18, "bader_charges_e": {"C1": -0.17, "H2": 0.0, "H3": 0.01, "H4": 0.01, "H5": -0.04}, "work_function_eV": {"the_layer_alone": 4.51, "with_it": 4.21}, "wavenumbers_cm-1": "800i 166 215 311 351 402 787 860 1193 1419 1437 2001 2948 3034 3089", "to_the_nearest_spectators_Å": ["H4–H(l) 1.99", "H3–H(l) 2.05", "H3–H(l) 2.07"], "structure_Å": "C1 0.00 0.00 1.53; H2 0.89 0.27 2.12; H3 -0.50 -0.84 2.02; H4 -0.65 0.88 1.54; H5 1.15 -0.74 0.66; Ru(s) 0.26 -0.53 -0.69; H(l) -0.33 2.84 1.58; H(l) -0.10 -2.82 2.35; H(l) -2.48 -0.31 1.67"}}, "notes_on_the_results": {"doubts": ["CH4*, with the layer, moves an atom of the slab by about 0.82 Å, so it doesn't simply lie on the face as that was cut.", "CH3*, with the layer, moves an atom of the slab by about 0.94 Å, so it doesn't simply lie on the face as that was cut.", "H*, with the layer, moves an atom of the slab by about 0.83 Å, so it doesn't simply lie on the face as that was cut.", "The top, with the layer, moves an atom of the slab by about 0.95 Å, so it doesn't simply lie on the face as that was cut."]}, "run_times": ["a search for a fragment's layers with the learned potential PET-MAD (120 atoms): 3,605 s on 16 vCPUs (AMD EPYC).", "anneals by molecular dynamics, and relaxations with a learned potential, and not DFT (96 atoms): 115 s on one shared H100.", "relaxations with a learned potential, and not DFT (96 atoms): 2 s on one shared H100.", "rev-vdW-DF2 relaxation of a slab in our DFT code, 5 runs (96 atoms): 44 to 121 s each on 16 vCPUs (AMD EPYC).", "rev-vdW-DF2 single point on a slab in our DFT code, with a search for lower electronic states, 4 runs (96 to 101 atoms): 20 to 247 s each on 16 vCPUs (AMD EPYC).", "a search for a fragment's poses with the learned potential PET-MAD (69 atoms): 123 s on 16 vCPUs (AMD EPYC).", "a search for a step's saddles with the learned potential PET-MAD, 2 runs (69 to 101 atoms): 903 to 1,943 s each on 16 vCPUs (AMD EPYC).", "a search for a fragment's poses among spectators with the learned potential PET-MAD (101 atoms): 614 s on 16 vCPUs (Intel Xeon).", "rev-vdW-DF2 search for a saddle and its ends in our DFT code, with the learned potential PET-MAD choosing the steps (101 atoms): 553 s on 16 vCPUs (AMD EPYC).", "r²SCAN+rVV10 single point on a slab in our DFT code, with a search for lower electronic states, 2 runs (96 to 101 atoms): 106 to 246 s each on 16 vCPUs (AMD EPYC, Intel Xeon).", "optB88-vdW single point on a slab in our DFT code, with a search for lower electronic states, 2 runs (96 to 101 atoms): 31 to 124 s each on 16 vCPUs (AMD EPYC, Intel Xeon).", "RPBE single point on a slab in our DFT code, with a search for lower electronic states, 2 runs (96 to 101 atoms): 32 to 34 s each on 16 vCPUs (AMD EPYC).", "rev-vdW-DF2 force constants of an adsorbate by finite differences in our DFT code (101 atoms): 808 s on 16 vCPUs (Intel Xeon)."]}